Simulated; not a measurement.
{"fragment": "AlI4", "formula": "AlI4", "face": "θ-CuAl₂(001)", "about": "Part of a network of reactions for the thermal atomic layer deposition of CuAl2 on itself. The slab was cut from the crystal at rev-vdW-DF2's lattice (a = 6.044, c = 4.870 Å), and is 7.1 Å thick, with its lowest 55% of atoms held and Al outermost. In rev-vdW-DF2 it had the lowest surface energy of 29 endings of 9 low-index faces that aren't polar, each in its smallest cell, at chemical potentials midway between those of the film's equilibria with its two neighbouring solids. In rev-vdW-DF2's tests of this slab with Cl, CO and an adatom, a finer k-mesh than the energies' moved an energy of adsorption by up to 0.07 eV (5.8%), a wider cell (where the site was the same) by 0.02 eV (1.8%), and more held layers by 0.10 eV (8.0%), where the percentages are of those energies' mean size. The film is taken to be this form of the crystal, though it may grow in another, or be amorphous.", "method": "Plane-wave PAW DFT. rev-vdW-DF2 made the structures and vibrations, from starts that learned potentials proposed, and r²SCAN+rVV10, optB88-vdW and RPBE are single points on those structures. optB88-vdW is close kin to rev-vdW-DF2, so their agreement shows little, and RPBE has no dispersion, so it binds large fragments too weakly. A star marks what is adsorbed. Each fragment is alone in its cell on a clean face, where a film that grows is crowded and rough. Energies are electronic, with no zero-point energy unless they say so. The slab is Al64Cu24, with its lowest 48 atoms held, in a cell of 1.46 nm² by 25 Å, with a dipole correction. Its k-mesh is 3×3 for structures and 3×3 for energies, which are extrapolated from a Gaussian smearing of 0.2 eV. Each energy had a search for lower electronic states. rev-vdW-DF2's also tested for a magnet, and the other methods have spin only where it found one. Free molecules and solids were relaxed in rev-vdW-DF2 too, in cells and meshes of their own, and each method has one cutoff for them and the slab. Atoms count as bonded within 1.22 times the sum of their covalent radii plus 0.1 Å, and hollows of different stacking aren't told apart. Wavenumbers are with the slab held still, so by the reduced mass the stretch of a bond to one of its atoms is too low, by up to about half where that atom is much the lighter.", "search": "The learned potential PET-MAD relaxed 112 starts, which were made by docking it at random sites. It then tried 96 changes to the lowest. Another learned potential relaxed 144 more starts. DFT relaxed 3 of the proposed structures.", "known_errors": ["Against 9 binding energies of H, O and small molecules on Ru, Rh and Ir, derived from measurements, the mean absolute error was 0.33 eV (29% of the mean size) in rev-vdW-DF2, 0.49 (43%) in r²SCAN+rVV10, 0.33 (29%) in optB88-vdW and 0.29 (25%) in RPBE. In rev-vdW-DF2, all of them were too strong. RPBE's error is mostly that of NH₃ and two alkanes, which it binds too weakly or not at all. In rev-vdW-DF2, 7 differences between them of over 0.2 eV (0.61 on average) were 25% off, and 100% had the right sign. So rev-vdW-DF2 missed our pass mark (0.2 eV and 25%, with differences under 50% off and 85% right in sign). Trends between faces are barely tested. No measured case had a halogen, a precursor or a large ligand, or was on Mo or a compound.", "In all 26 whole reactions that were checked against tabulated enthalpies (of metal halides, carbonyls and RuO₄), all four methods put the way from the gaseous precursor to the film too far uphill, by a mean 1.6 to 1.9 eV a molecule (47% to 57% of the mean size). Their spread doesn't show this error, and how it's shared among the steps is unknown.", "A random 75 early fragments were searched again, about three times as hard and from another seed. In rev-vdW-DF2 that found a state over 0.1 eV lower (3% of a mean formation energy) in 6 of them, by at most 0.8 eV. The larger ones among them had had about 50 to 65 starts on PET-MAD, where later ones have 112."], "first_starts_that_became_something_else_on_PET-MAD": {"AlI3* + I*": 56, "AlI2* + 2 I*": 6}, "formation_energy_eV": {"reaction": "Al(solid) + 4 HI(g) → AlI4* + 2 H2(g)", "rev-vdW-DF2": -6.58, "r²SCAN+rVV10": -6.54, "optB88-vdW": -6.97, "RPBE": -5.02, "range": "1.95 eV, 31% of their mean size (0.43 eV without RPBE)", "signs": "agree"}, "in_rev-vdW-DF2": {"bonded": "Al to 1 Al; I to 1 Al (×4)", "bonds_to_the_slab_Å": {"Al1–Al(s)": [2.54], "I2–Al(s)": [2.72], "I3–Al(s)": [2.72], "I4–Al(s)": [2.82], "I5–Al(s)": [2.82]}, "own_bonds_Å": {"Al1–I2": 3.07, "Al1–I3": 3.05, "Al1–I4": 2.84, "Al1–I5": 2.84}, "bader_charge_e": -1.98, "bader_charges_e": {"Al1": 0.75, "I2": -0.67, "I3": -0.67, "I4": -0.69, "I5": -0.69}, "work_function_eV": {"clean": 4.06, "with_it": 4.57}, "largest_move_of_a_slab_atom_Å": 0.39, "structure_Å": "Al1 0.00 0.00 2.44; I2 -0.02 -3.02 2.96; I3 -3.00 0.00 2.96; I4 -0.05 2.80 2.90; I5 2.80 -0.08 2.91; Al(s) -0.49 -0.50 0.00; Al(s) 0.41 -3.46 0.31; Al(s) -3.44 0.40 0.31; Al(s) 0.53 2.42 0.17; Al(s) 2.43 0.51 0.18"}, "doubts": ["Some of these results are doubtful; see the notes after them."], "notes_on_the_results": {"doubts": ["In DFT 2 of its 3 starts didn't stay whole, and the lowest of those became AlI3* + I*, so this minimum may be a high and short-lived one, whose energy is no guide to how strongly the face binds it."]}, "run_times": ["a search for a fragment's poses with the learned potential PET-MAD (93 atoms): 524 s on 16 vCPUs (AMD EPYC).", "relaxations with a learned potential, and not DFT (93 atoms): 20 s on one shared H100.", "rev-vdW-DF2 relaxation of a slab, 4 runs (88 to 93 atoms): 45 to 271 s each on 16 vCPUs (AMD EPYC).", "rev-vdW-DF2 single point on a slab, with a search for lower electronic states, 3 runs (88 to 93 atoms): 29 to 317 s each on 16 vCPUs (AMD EPYC).", "r²SCAN+rVV10 single point on a slab, with a search for lower electronic states, 2 runs (88 to 93 atoms): 112 to 174 s each on 16 vCPUs (AMD EPYC).", "optB88-vdW single point on a slab, with a search for lower electronic states, 2 runs (88 to 93 atoms): 32 to 49 s each on 16 vCPUs (AMD EPYC).", "RPBE single point on a slab, with a search for lower electronic states, 2 runs (88 to 93 atoms): 34 s each on 16 vCPUs (AMD EPYC).", "rev-vdW-DF2 force constants of an adsorbate by finite differences in the DFT code (93 atoms): 548 s on 16 vCPUs (AMD EPYC)."]}